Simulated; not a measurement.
{"material": "amorphous SiO₂/largely crystalline HfO₂ with an oxide layer of 75% Al and 25% Ag", "family": "dipole layers between amorphous silica and largely crystalline hafnia", "design": {"dopant": "Al", "codopant": "Ag", "share": 25}, "added_cations_1e14_per_cm2": {"Ag": 1.81, "Al": 5.44}, "method": "Learned potentials made this structure. NEP89 quenched the two films, and PET-MAD relaxed them, and then, with every mass set to 25 u, melted the middle of the stack at 5000 K, held it at 3200 K for 4.5 ps, cooled it to 1400 K in 9 ps and then to 100 K, and relaxed it. r²SCAN at 500 eV (PAW, Γ point, dipole correction) then relaxed it for up to 12 steps, towards 0.12 eV/Å. Atoms tagged 0 stayed where the potentials put them, and those tagged 2 moved as one body. The undoped stacks' and crystalline oxides' values were calculated beforehand in the DFT code, with the same PAW files. A threshold shift is the vacuum step of a blank, which is the same stack with a layer of HfO₂, less this stack's.", "check_against_measurements": "This method missed its check: for six elements, differences between mean shifts were 0.32 V off, where 0.25 was allowed and predicting no change gives 0.44. That supports a large change's direction, and not its size. The other quantities are unchecked. No measured shift was compared for Ag. Measured with Al alone, in other stacks: +40 mV for each 10¹⁴/cm² (Suarez-Segovia et al., IEEE Electron Device Letters), and +0.12 V for 0.56 nm of its oxide (Zheng et al., IEEE Transactions on Electron Devices, 2022).", "limits": "There is no silicon channel, gate metal or fixed charge, and the layer was put at the interface by hand. The potentials have no explicit long-range electrostatics. PET-MAD's energies favour large dipoles more than r²SCAN's do, so it probably exaggerates differences between layers. The slab's free faces can set its gap. The melt's height is fixed by an assumed volume for each oxide, which the added thickness mostly repeats.", "note": "This is one small glass. Its step scatters from glass to glass by 0.6 to 1.2 V, depending on the layer, so only the mean of many is a prediction. A state's shares are as the DFT code divides it among the atoms, and another division would give other shares.", "zero_of_the_shifts": "The blank only adds HfO₂ to HfO₂, which should shift nothing, yet its vacuum step lies 0.26 ± 0.05 V from that of the stack with no layer, for an unknown cause. So the zero of these shifts is unsure by about that much, and those from the blank were mostly more negative than the measured ones.", "threshold_shift_of_all_cells_V": {"mean": -0.353, "standard_error": 0.078, "cells": 125, "mean_from_the_stack_with_no_layer": -0.095}, "r2SCAN": {"vacuum_step_hafnia_less_silica_eV": -1.339, "slab_gap_eV": 3.755, "highest_filled_state_shares": {"O": 0.36, "Si": 0.02, "Hf": 0.01, "Al": 0.0, "Ag": 0.61}, "lowest_empty_state_shares": {"O": 0.39, "Si": 0.0, "Hf": 0.61, "Al": 0.0, "Ag": 0.0}, "threshold_shift_V": -0.232, "largest_force_left_eV_per_angstrom": 0.09, "dopants": {"Ag": {"effective_coordination_number": 5.01, "oxygen_bond_angstrom": 2.483, "share_of_its_oxygens_on_Si": 0.82, "share_of_its_oxygens_on_Hf": 0.55}, "Al": {"effective_coordination_number": 3.85, "oxygen_bond_angstrom": 1.776, "share_of_its_oxygens_on_Si": 0.5, "share_of_its_oxygens_on_Hf": 0.44}}, "Si_O_Si_bridges": 41, "oxygens_on_one_Si": 15, "O_O_bonds": 0}, "structure_from_the_learned_potentials": {"cell_angstrom": [10.5, 10.5, 28.0], "elements": "O Si Si O O Si Si O O Si O O O O O O Si Si O O O O O Si O O O O O Si O O Si Si Si O O O O O Si O Si O O Si O Si O O O O O O Si Si Si O Si O Si O O O O O Si Si Si O O O O O O O Hf O O Hf Hf O Hf O Hf O O Hf O O O Hf O O Hf O Hf O O Hf O O O O Hf O O O Hf Hf O O O Hf O Hf O Hf O O O Hf O Hf O Hf O O O Hf O O Hf O O Hf O Hf O O O Hf O O O O O Al Ag Al Ag O O O O O O O Al Al Al Al", "tags": "011101101001001000001100111100000101100011010011010001100011010011011000122121121211212112122221111211222212211222212111211221121211122122112122111111111111111111", "positions_angstrom": [[3.617, 1.126, 7.271], [1.638, 1.302, 10.731], [6.898, 1.721, 14.052], [8.402, 0.514, 10.331], [2.63, 7.328, 5.445], [6.588, 6.241, 11.77], [2.637, 3.715, 12.326], [6.095, 4.151, 5.682], [6.5, 6.855, 13.268], [1.507, 3.139, 6.067], [9.418, 0.23, 5.898], [1.98, 7.87, 10.064], [2.141, 4.634, 5.828], [0.182, 6.115, 5.89], [6.044, 2.889, 10.073], [10.441, 2.784, 5.735], [6.279, 2.517, 5.872], [1.749, 6.162, 6.221], [7.219, 9.412, 6.75], [8.988, 1.961, 7.821], [2.498, 3.892, 13.943], [9.783, 9.846, 12.356], [2.459, 2.173, 5.171], [8.832, 9.543, 6.851], [6.254, 4.69, 12.028], [4.048, 9.094, 10.331], [9.151, 8.384, 10.274], [1.277, 9.954, 14.412], [9.32, 8.074, 6.455], [2.61, 7.685, 8.54], [4.846, 8.746, 6.211], [6.202, 2.205, 7.471], [6.778, 5.261, 6.672], [8.671, 9.628, 11.197], [9.443, 6.507, 6.826], [0.301, 1.238, 9.792], [6.612, 2.245, 12.515], [1.699, 2.822, 7.662], [9.465, 6.393, 8.458], [7.808, 2.2, 5.42], [9.894, 6.884, 15.333], [5.337, 6.929, 11.023], [3.26, 8.761, 5.988], [10.349, 6.088, 10.885], [5.09, 1.649, 5.155], [9.194, 1.832, 6.197], [2.88, 1.589, 9.728], [2.794, 8.942, 11.5], [9.324, 9.931, 8.35], [7.804, 6.269, 10.722], [3.969, 6.852, 8.854], [2.619, 8.9, 7.466], [6.53, 4.688, 8.172], [9.569, 8.053, 14.164], [5.712, 3.246, 11.623], [3.077, 2.262, 8.298], [6.088, 8.315, 7.118], [6.265, 6.781, 6.627], [9.193, 6.782, 10.044], [1.614, 2.532, 11.789], [3.602, 1.123, 5.64], [4.138, 3.153, 11.953], [8.343, 5.433, 6.327], [1.749, 6.509, 7.828], [8.052, 0.636, 14.013], [2.392, 5.155, 11.635], [5.746, 3.326, 8.549], [9.383, 0.887, 9.06], [4.903, 7.805, 9.787], [5.972, 8.356, 8.75], [3.092, 10.142, 5.138], [4.138, 3.494, 8.398], [1.23, 2.636, 19.137], [0.318, 7.909, 20.839], [0.367, 9.66, 22.794], [6.709, 9.771, 19.237], [1.733, 9.659, 21.319], [0.853, 6.241, 15.045], [3.898, 8.804, 12.758], [6.982, 2.652, 21.337], [0.505, 7.93, 18.615], [5.57, 0.907, 20.849], [2.638, 2.54, 17.521], [9.101, 4.052, 17.769], [9.573, 4.403, 22.429], [3.862, 4.004, 16.784], [8.426, 9.656, 22.859], [0.33, 4.62, 18.714], [7.102, 7.888, 17.402], [8.093, 4.402, 21.05], [7.312, 2.809, 15.201], [6.982, 6.153, 21.337], [3.168, 9.657, 22.853], [8.427, 6.156, 22.859], [1.732, 2.658, 21.316], [4.362, 6.298, 18.369], [2.514, 5.125, 15.458], [9.578, 6.255, 18.974], [6.627, 4.573, 17.177], [6.985, 9.654, 21.333], [1.494, 9.715, 19.279], [9.865, 7.468, 16.884], [5.612, 2.652, 22.809], [5.566, 4.402, 20.851], [1.732, 6.159, 21.318], [2.848, 7.909, 21.035], [8.632, 5.885, 15.535], [8.096, 7.904, 21.045], [9.572, 7.905, 22.429], [7.702, 2.733, 17.218], [1.375, 4.203, 17.015], [5.567, 7.898, 20.85], [8.426, 2.652, 22.862], [9.574, 0.906, 22.428], [5.612, 6.15, 22.81], [4.944, 7.888, 14.172], [0.316, 4.407, 20.837], [0.146, 0.73, 18.792], [8.853, 1.262, 18.034], [6.779, 6.066, 19.244], [0.369, 2.658, 22.794], [8.107, 9.731, 17.494], [1.103, 1.051, 17.016], [4.315, 4.406, 22.431], [5.611, 9.654, 22.8], [8.157, 6.058, 17.576], [9.548, 9.415, 18.834], [2.85, 0.906, 21.033], [3.749, 0.83, 17.167], [4.315, 7.905, 22.431], [1.568, 6.213, 19.144], [1.602, 7.967, 12.355], [5.24, 0.827, 18.733], [2.846, 4.411, 21.035], [0.368, 6.156, 22.795], [5.574, 7.792, 18.786], [0.321, 0.912, 20.837], [4.316, 0.905, 22.429], [6.467, 0.557, 16.994], [6.561, 2.545, 18.925], [8.099, 0.905, 21.042], [5.138, 4.48, 18.533], [3.169, 2.657, 22.846], [3.169, 6.159, 22.85], [9.402, 9.974, 16.062], [5.434, 1.1, 14.428], [4.031, 2.647, 18.979], [5.6, 10.35, 15.584], [5.493, 0.027, 11.895], [8.13, 9.4, 13.826], [6.599, 4.995, 14.688], [4.273, 9.345, 18.546], [1.618, 8.876, 16.957], [7.404, 9.215, 12.128], [2.006, 10.371, 11.428], [3.959, 6.389, 14.926], [6.635, 9.055, 14.825], [4.313, 9.145, 15.766], [0.654, 10.122, 15.972], [0.454, 8.978, 13.302], [1.43, 6.529, 11.262], [3.234, 9.577, 17.126]]}, "structure_after_r2SCAN": {"cell_angstrom": [10.5, 10.5, 28.0], "elements": "O Si Si O O Si Si O O Si O O O O O O Si Si O O O O O Si O O O O O Si O O Si Si Si O O O O O Si O Si O O Si O Si O O O O O O Si Si Si O Si O Si O O O O O Si Si Si O O O O O O O Hf O O Hf Hf O Hf O Hf O O Hf O O O Hf O O Hf O Hf O O Hf O O O O Hf O O O Hf Hf O O O Hf O Hf O Hf O O O Hf O Hf O Hf O O O Hf O O Hf O O Hf O Hf O O O Hf O O O O O Al Ag Al Ag O O O O O O O Al Al Al Al", "tags": "011101101001001000001100111100000101100011010011010001100011010011011000122121121211212112122221111211222212211222212111211221121211122122112122111111111111111111", "positions_angstrom": [[3.617, 1.126, 7.271], [1.609, 1.29, 10.706], [6.885, 1.718, 13.966], [8.341, 0.518, 10.291], [2.63, 7.328, 5.445], [6.566, 6.245, 11.765], [2.616, 3.689, 12.277], [6.095, 4.151, 5.682], [6.506, 6.884, 13.252], [1.507, 3.139, 6.067], [9.418, 0.23, 5.898], [1.968, 7.864, 10.057], [2.141, 4.634, 5.828], [0.182, 6.115, 5.89], [6.047, 2.897, 10.064], [10.441, 2.784, 5.735], [6.279, 2.517, 5.872], [1.749, 6.162, 6.221], [7.219, 9.412, 6.75], [8.988, 1.961, 7.821], [2.468, 3.866, 13.89], [9.749, 9.837, 12.255], [2.459, 2.173, 5.171], [8.832, 9.543, 6.851], [6.121, 4.724, 12.032], [4.016, 9.102, 10.297], [9.034, 8.36, 10.219], [1.217, 9.985, 14.302], [9.32, 8.074, 6.455], [2.61, 7.685, 8.54], [4.846, 8.746, 6.211], [6.202, 2.205, 7.471], [6.778, 5.261, 6.672], [8.601, 9.622, 11.142], [9.443, 6.507, 6.826], [0.269, 1.229, 9.786], [6.635, 2.288, 12.455], [1.699, 2.822, 7.662], [9.465, 6.393, 8.458], [7.808, 2.2, 5.42], [9.817, 6.856, 15.203], [5.343, 6.969, 11.012], [3.26, 8.761, 5.988], [10.326, 6.111, 10.89], [5.09, 1.649, 5.155], [9.194, 1.832, 6.197], [2.859, 1.572, 9.714], [2.754, 8.932, 11.461], [9.324, 9.931, 8.35], [7.787, 6.187, 10.721], [3.969, 6.852, 8.854], [2.619, 8.9, 7.466], [6.53, 4.688, 8.172], [9.505, 8.051, 14.06], [5.681, 3.254, 11.599], [3.077, 2.262, 8.298], [6.088, 8.315, 7.118], [6.265, 6.781, 6.627], [9.154, 6.759, 10.036], [1.576, 2.524, 11.756], [3.602, 1.123, 5.64], [4.107, 3.099, 11.914], [8.343, 5.433, 6.327], [1.749, 6.509, 7.828], [8.036, 0.638, 13.919], [2.385, 5.134, 11.59], [5.746, 3.326, 8.549], [9.357, 0.889, 9.054], [4.892, 7.824, 9.776], [5.972, 8.356, 8.75], [3.092, 10.142, 5.138], [4.138, 3.494, 8.398], [1.132, 2.65, 19.008], [0.202, 7.928, 20.705], [0.25, 9.679, 22.66], [6.608, 9.789, 19.106], [1.616, 9.678, 21.185], [0.78, 6.226, 14.905], [3.863, 8.786, 12.713], [6.865, 2.671, 21.203], [0.398, 7.944, 18.482], [5.454, 0.926, 20.715], [2.548, 2.556, 17.402], [9.015, 4.063, 17.657], [9.457, 4.422, 22.295], [3.784, 4.019, 16.674], [8.309, 9.675, 22.725], [0.235, 4.637, 18.589], [7.017, 7.894, 17.286], [7.976, 4.421, 20.916], [7.268, 2.8, 15.124], [6.865, 6.172, 21.203], [3.052, 9.676, 22.719], [8.311, 6.175, 22.725], [1.616, 2.677, 21.182], [4.264, 6.314, 18.241], [2.454, 5.136, 15.357], [9.472, 6.27, 18.853], [6.533, 4.579, 17.064], [6.868, 9.673, 21.199], [1.395, 9.737, 19.14], [9.801, 7.439, 16.752], [5.495, 2.671, 22.676], [5.449, 4.42, 20.717], [1.615, 6.178, 21.185], [2.731, 7.928, 20.901], [8.542, 5.871, 15.404], [7.979, 7.923, 20.912], [9.455, 7.924, 22.295], [7.618, 2.746, 17.126], [1.302, 4.235, 16.906], [5.451, 7.917, 20.716], [8.31, 2.671, 22.728], [9.457, 0.924, 22.294], [5.496, 6.169, 22.676], [4.913, 7.89, 14.118], [0.199, 4.426, 20.703], [0.051, 0.74, 18.663], [8.753, 1.263, 17.917], [6.674, 6.083, 19.113], [0.252, 2.677, 22.66], [8.005, 9.75, 17.361], [1.012, 1.061, 16.892], [4.198, 4.425, 22.297], [5.494, 9.673, 22.666], [8.069, 6.068, 17.444], [9.447, 9.424, 18.694], [2.733, 0.925, 20.899], [3.662, 0.843, 17.041], [4.198, 7.924, 22.297], [1.462, 6.237, 19.01], [1.568, 7.956, 12.328], [5.14, 0.845, 18.614], [2.729, 4.43, 20.901], [0.251, 6.175, 22.661], [5.477, 7.807, 18.653], [0.204, 0.931, 20.703], [4.199, 0.924, 22.296], [6.37, 0.598, 16.881], [6.469, 2.57, 18.827], [7.982, 0.924, 20.908], [5.042, 4.5, 18.418], [3.052, 2.676, 22.712], [3.052, 6.178, 22.716], [9.328, 9.96, 15.95], [5.404, 1.093, 14.288], [3.928, 2.661, 18.861], [5.507, 10.376, 15.484], [5.422, 0.063, 11.872], [8.079, 9.4, 13.774], [6.396, 4.975, 14.672], [4.172, 9.365, 18.44], [1.53, 8.886, 16.827], [7.342, 9.225, 12.085], [1.971, 10.36, 11.4], [3.905, 6.392, 14.842], [6.586, 9.089, 14.785], [4.243, 9.151, 15.685], [0.571, 10.136, 15.849], [0.403, 8.982, 13.217], [1.416, 6.514, 11.249], [3.136, 9.596, 17.022]]}, "run_times": ["melt and quench of 2 cells with the learned potential PET-MAD, 64 runs (162 atoms): 2,179 to 6,500 s each on 4 vCPUs (AMD EPYC, Intel Xeon).", "r²SCAN relaxation, 127 runs (162 atoms): 92 to 948 s each on 16 vCPUs (AMD EPYC, Intel Xeon).", "HSE06 single point, 4 runs (162 atoms): 328 to 1,134 s each on 16 vCPUs (AMD EPYC, Intel Xeon)."]}